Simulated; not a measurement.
{"formula": "Sc6Pt2In", "space_group": "Immm", "property": "orbital make-up of the electronic states", "method": {"name": "r²SCAN, with Löwdin's projections of the states", "program": "our DFT code", "known_error": "In our tests on 61 crystals, our DFT code and VASP agreed within 0.05 eV on a centre and 1 point on a share nine times in ten, but another choice of orbitals often changes a share by 10 to 60% of itself, and typically moves a centre by 0.1 eV, or by 0.3 for an early metal's d and 0.7 for a metal's p."}, "notes": ["Our DFT code projects the states on free atoms' orbitals, made orthogonal by Löwdin's method, and our own script averages over energy, so counts and shares are approximate.", "A shell's centre is the mean energy of the middle 80% of its filled states, over all its element's atoms, and its marks are the means around their 10% and 90% points. Its count includes its share of the bonds, so a formally empty shell has one too.", "Energies are from the Fermi level, and states are counted down to −12 eV, or −17 for Sc 3d, In 5s and In 5p. A shell may have gaps between its marks, so its centre is a mean and needn't be a level. Weight in a distant band can pull a mark far out, and the centre too.", "Densities of states are of both spins, and are converged to about 5%, except beside narrow peaks and in dips. Those at the Fermi level are averaged over about 0.1 eV, so beside a steep edge they take in its tail.", "The rest of the states lies in shells that aren't named, such as most elements' outer s, or in no orbital, as between the atoms. Most metals' empty p shells aren't projected on, so their neighbours' counts and shares take in part of that weight.", "The d shell of Sc is wide enough to take in part of the neighbours' states, so its weight in the filled states and at the Fermi level can be too high.", "These states are calculated without spin–orbit coupling, which would split In 5p and Pt 5d."], "values": {"filled_shells": {"Sc 3d": {"electrons_per_atom": 1.8, "centre_eV": -1.61, "lower_mark_eV": -4.6, "upper_mark_eV": -0.2}, "Pt 5d": {"electrons_per_atom": 8.9, "centre_eV": -4.1, "lower_mark_eV": -4.9, "upper_mark_eV": -2.9}, "In 5s": {"electrons_per_atom": 1.3, "centre_eV": -5.94, "lower_mark_eV": -7.2, "upper_mark_eV": -2.9}, "In 5p": {"electrons_per_atom": 3.0, "centre_eV": -2.02, "lower_mark_eV": -4.2, "upper_mark_eV": -0.7}}, "states_at_the_fermi_level_per_eV_per_atom": 0.81, "mean_states_per_eV_per_atom_in_ranges_from_the_fermi_level": {"−1.5 to 0 eV": 0.76, "−0.3 to 0 eV": 0.96, "0 to 0.3 eV": 0.69, "0 to 1.5 eV": 1.22}, "shares_at_the_fermi_level_percent": {"Sc 3d": 77, "Pt 5d": 3, "In 5p": 2, "the rest": 18}, "states_at_the_fermi_level_per_eV_per_atom_of_its_element": {"Sc 3d": 0.93, "Pt 5d": 0.097, "In 5s": 0.008, "In 5p": 0.17}}, "structure": {"cell": {"a": 8.917, "b": 9.009, "c": 9.78}, "sites": [["Sc", "8l", 0, 0.2919, 0.2364], ["Sc", "8m", 0.2061, 0, 0.1707], ["Sc", "8n", 0.2923, 0.3135, 0], ["Pt", "4g", 0, 0.1582, 0], ["Pt", "4i", 0, 0, 0.3597], ["In", "2b", 0, 0.5, 0.5], ["In", "2d", 0.5, 0, 0.5]], "relaxed_in": "r²SCAN", "starting_structure": "a calculated one from the Alexandria database"}, "ground_state": {"method": "r²SCAN", "program": "our DFT code", "energy_above_hull_meV_per_atom": 58, "magnetic_order": "none"}, "notes_on_the_results": {"notes": ["Within 1.5 eV of the Fermi level the density of states, per eV and atom and averaged over about 0.1 eV, is highest (2.00) at +0.90 eV. Within 1.5 eV of the Fermi level it is lowest (0.34) at the lower end of that range."]}, "run_times": {"this_property": ["Our DFT code, r²SCAN single point with density of states (18 atoms, 6×6×6 k-mesh, 11×11×11 k-mesh for the density of states): 59 s on 16 vCPUs (AMD EPYC)."]}}